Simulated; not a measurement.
{"conductor": "MoSi2 (C11b)", "space_group": "I4/mmm (139)", "shape": "a free-standing (110) film", "atoms_in_the_bare_cut's_repeat": "Mo22Si44", "nominal_thickness_nm_at_r²SCAN's_lattice": 4.98, "series": ["The (110) films of MoSi2 (C11b)"], "about": "The ballistic conductance counts the channels that are open along the current, with the atoms at rest. It's the most that this perfect periodic structure could pass, with ideal contacts, and isn't a resistivity: a real line conducts far less once it's longer than a mean free path, and roughness can scatter its surface's states most.", "method": "Plane-wave PAW DFT in VASP, in r²SCAN, PBEsol and RPBE, at 450 eV, with the datasets Si and Mo_pv, about 15 Å of vacuum and no dipole correction. The structure is r²SCAN's, and in PBEsol and RPBE it's scaled evenly to that method's own bulk volume, without being relaxed again. The self-consistent run, which gives the work function, has a Gaussian smearing of 0.06 eV, and k-points that span 60 Å or more. In its fixed potential we took the bands and their slopes at 601 k-points in r²SCAN, on a mesh that is 2 times as fine near the Fermi level. Our own script then continued each level linearly across its cell of that mesh, found the chemical potential at 300 K, and averaged the number of open channels over the electrons' energies. The bulk's values are calculated likewise, along the same direction. The nominal thickness is that of a layer that holds the conductor's atoms at the bulk's mean volume for an atom. The excess energy is at 0 K, over as much of the bulk crystal as its atoms make. 1 fΩ m² is 10⁻¹⁵ Ω m², and one quantum is 77.5 µS.", "structure_found_by": "It's a flat cut through the crystal. It keeps r²SCAN's bulk lattice along its plane, in the shortest repeat. PBEsol relaxed all its atoms, both as cut and from a shaken start with no symmetry. The shaken one ended no lower, to within 16 meV, so r²SCAN then relaxed the other. Longer repeats and other packings weren't searched, so it needn't be the lowest form, and a real film might reconstruct or break up. r²SCAN's relaxation has 0.1 eV of smearing, and k-points that span 40 Å or more. With those it also tried a start with parallel moments and one with mixed signs. No moment of 0.1 μB stayed that lowers the cell by 3 meV, so the final runs start with no spin.", "tests": "Our sums gave free electrons' exact conductance within 1% in one, two and three dimensions, but they can miscount at a node or a small gap, usually upwards, unless the mesh there is very fine. Several metals' bulk conductances are within about 1% of those that a second code, our DFT code, gave by another method, and CoSi's and CuAl2's within 3%. A finer mesh moved most tested bulks' by at most about 1%. In seven films, of Cu, Ru, Mo, NiAl, MoP, CoSi and NbAs, a cutoff of 600 eV, 5 Å more vacuum, denser k-points or a finer mesh for the bands moved r²SCAN's conductance by at most 1.1%, its excess energy by 0.4% and its work function by 0.03 eV (0.7%). ", "lab_check": "The conductance hasn't been checked against measurements. The work functions missed our check, on 24 clean faces of ten elements, in films of 1.5 nm or more, against Derry, Kern and Worth's recommended values (as arXiv:1902.07811 quotes them). On average r²SCAN's were 0.28 eV (5.9%) off, PBEsol's 0.20 eV (4.2%) and RPBE's 0.41 eV (8.7%), mostly too low, where our mark was 5%. Their changes between faces were 38 to 43% off, against a mark of 35%, though about 89% had the right sign.", "results": {"r²SCAN": {"ballistic_conductance_along": {"[1-1-1]": {"in_quanta_of_2e2_over_h_per_nm_of_width": 11.6, "per_area_of_the_cross_section_per_fOhm_m2": 0.18, "the_bulk's_per_fOhm_m2": 0.135, "over_the_bulk's": 1.33, "quanta_with_the_chemical_potential_shifted_by_eV": {"-0.2": 8.94, "-0.1": 9.23, "+0.1": 13.0, "+0.2": 12.7}, "conductivity_over_the_bulk's_if_all_states_had_one_lifetime": 0.962}, "[1-10]": {"in_quanta_of_2e2_over_h_per_nm_of_width": 11.3, "per_area_of_the_cross_section_per_fOhm_m2": 0.175, "the_bulk's_per_fOhm_m2": 0.113, "over_the_bulk's": 1.56, "quanta_with_the_chemical_potential_shifted_by_eV": {"-0.2": 8.67, "-0.1": 8.03, "+0.1": 14.3, "+0.2": 13.9}, "conductivity_over_the_bulk's_if_all_states_had_one_lifetime": 1.03}}, "density_of_states_at_the_chemical_potential_per_eV_and_atom_of_the_conductor": 0.15, "the_bulk's_density_of_states": 0.0679, "work_function_eV": 4.05, "excess_energy_eV_per_atom": 0.077, "excess_energy_per_nominal_surface_J_m2": 2.3}, "PBEsol": {"lengths_scaled_by": 0.9975, "ballistic_conductance_along": {"[1-1-1]": {"in_quanta_of_2e2_over_h_per_nm_of_width": 13.1, "per_area_of_the_cross_section_per_fOhm_m2": 0.204, "the_bulk's_per_fOhm_m2": 0.156, "over_the_bulk's": 1.31, "quanta_with_the_chemical_potential_shifted_by_eV": {"-0.2": 10.2, "-0.1": 10.6, "+0.1": 14.4, "+0.2": 14.2}, "conductivity_over_the_bulk's_if_all_states_had_one_lifetime": 0.976}, "[1-10]": {"in_quanta_of_2e2_over_h_per_nm_of_width": 12.6, "per_area_of_the_cross_section_per_fOhm_m2": 0.197, "the_bulk's_per_fOhm_m2": 0.122, "over_the_bulk's": 1.62, "quanta_with_the_chemical_potential_shifted_by_eV": {"-0.2": 9.66, "-0.1": 9.2, "+0.1": 15.2, "+0.2": 14.7}, "conductivity_over_the_bulk's_if_all_states_had_one_lifetime": 1.13}}, "density_of_states_at_the_chemical_potential_per_eV_and_atom_of_the_conductor": 0.164, "the_bulk's_density_of_states": 0.0801, "work_function_eV": 4.22, "excess_energy_eV_per_atom": 0.082, "excess_energy_per_nominal_surface_J_m2": 2.45}, "RPBE": {"lengths_scaled_by": 1.0085, "ballistic_conductance_along": {"[1-1-1]": {"in_quanta_of_2e2_over_h_per_nm_of_width": 12.3, "per_area_of_the_cross_section_per_fOhm_m2": 0.19, "the_bulk's_per_fOhm_m2": 0.145, "over_the_bulk's": 1.3, "quanta_with_the_chemical_potential_shifted_by_eV": {"-0.2": 9.94, "-0.1": 9.98, "+0.1": 13.6, "+0.2": 13.6}, "conductivity_over_the_bulk's_if_all_states_had_one_lifetime": 0.962}, "[1-10]": {"in_quanta_of_2e2_over_h_per_nm_of_width": 11.6, "per_area_of_the_cross_section_per_fOhm_m2": 0.179, "the_bulk's_per_fOhm_m2": 0.116, "over_the_bulk's": 1.54, "quanta_with_the_chemical_potential_shifted_by_eV": {"-0.2": 9.51, "-0.1": 8.64, "+0.1": 14.4, "+0.2": 13.9}, "conductivity_over_the_bulk's_if_all_states_had_one_lifetime": 1.05}}, "density_of_states_at_the_chemical_potential_per_eV_and_atom_of_the_conductor": 0.165, "the_bulk's_density_of_states": 0.0802, "work_function_eV": 4.01, "excess_energy_eV_per_atom": 0.069, "excess_energy_per_nominal_surface_J_m2": 2.02}}, "agreement_on_the_conductance_per_area": {"[1-1-1]": {"range_across_methods_as_percent_of_their_mean": 12, "it_is": "above the bulk's in every method"}, "[1-10]": {"range_across_methods_as_percent_of_their_mean": 12, "it_is": "above the bulk's in every method"}}, "inside_the_film": {"about": "In r²SCAN. The shares of the conductance along [1-1-1] weigh each state by its projections on the atoms' spheres, which favour d orbitals.", "layers": 22, "spacings_of_the_top_layers_in_the_bulk_and_here_A": [[2.265, 2.221], [2.265, 2.271], [2.265, 2.263]], "percent_of_the_conductance_by_layer_from_the_top": [["MoSi2", 18.8], ["MoSi2", 4.0], ["MoSi2", 3.5], ["MoSi2", 3.1], ["MoSi2", 2.8], ["MoSi2", 2.7], ["MoSi2", 2.7], ["MoSi2", 2.9], ["MoSi2", 3.1], ["MoSi2", 3.2], ["MoSi2", 3.3], ["MoSi2", 3.3], ["MoSi2", 3.2], ["MoSi2", 3.1], ["MoSi2", 2.9], ["MoSi2", 2.7], ["MoSi2", 2.7], ["MoSi2", 2.8], ["MoSi2", 3.1], ["MoSi2", 3.5], ["MoSi2", 4.0], ["MoSi2", 18.8]], "surface_states": {"about": "States with over three quarters of their weight within 5 Å of the outermost atoms. We haven't tested which of them are topological.", "percent_of_the_conductance": 35, "percent_of_the_atoms_that_lie_there": 27}}, "structure_in_r²SCAN": {"repeat_A": [[4.5187, 0.0, 0.0], [2.2478, 3.9199, 0.0]], "currents'_directions": {"[1-1-1]": [1.0, 0.0, 0.0], "[1-10]": [0.501, -0.865, 0.0]}, "atoms_A": [["Si", 1.101, 0.638, 7.551], ["Si", 5.666, 3.282, 7.551], ["Mo", 3.383, 1.96, 7.634], ["Si", 4.495, 2.604, 9.785], ["Si", 2.271, 1.316, 9.785], ["Mo", 0.0, 0.0, 9.829], ["Si", 1.12, 0.649, 12.067], ["Si", 5.647, 3.271, 12.067], ["Mo", 3.383, 1.96, 12.077], ["Si", 4.5, 2.607, 14.332], ["Si", 2.267, 1.313, 14.332], ["Mo", 0.0, 0.0, 14.337], ["Si", 1.116, 0.646, 16.597], ["Si", 5.651, 3.274, 16.597], ["Mo", 3.383, 1.96, 16.6], ["Si", 4.498, 2.606, 18.862], ["Si", 2.268, 1.314, 18.862], ["Mo", 0.0, 0.0, 18.864], ["Si", 1.115, 0.646, 21.125], ["Si", 5.652, 3.274, 21.125], ["Mo", 3.383, 1.96, 21.127], ["Si", 4.498, 2.606, 23.387], ["Si", 2.268, 1.314, 23.387], ["Mo", 0.0, 0.0, 23.389], ["Si", 1.115, 0.646, 25.648], ["Si", 5.651, 3.274, 25.648], ["Mo", 3.383, 1.96, 25.651], ["Si", 4.498, 2.606, 27.909], ["Si", 2.268, 1.314, 27.909], ["Mo", 0.0, 0.0, 27.911], ["Si", 1.115, 0.646, 30.17], ["Si", 5.651, 3.274, 30.17], ["Mo", 3.383, 1.96, 30.17], ["Si", 4.499, 2.606, 32.43], ["Si", 2.268, 1.314, 32.43], ["Mo", 0.0, 0.0, 32.43], ["Si", 1.115, 0.646, 34.691], ["Si", 5.651, 3.274, 34.691], ["Mo", 3.383, 1.96, 34.689], ["Si", 4.498, 2.606, 36.952], ["Si", 2.268, 1.314, 36.952], ["Mo", 0.0, 0.0, 36.949], ["Si", 1.115, 0.646, 39.213], ["Si", 5.652, 3.274, 39.213], ["Mo", 3.383, 1.96, 39.211], ["Si", 4.498, 2.606, 41.475], ["Si", 2.268, 1.314, 41.475], ["Mo", 0.0, 0.0, 41.473], ["Si", 1.115, 0.646, 43.738], ["Si", 5.652, 3.274, 43.738], ["Mo", 3.383, 1.96, 43.736], ["Si", 4.499, 2.606, 46.003], ["Si", 2.267, 1.314, 46.003], ["Mo", 0.0, 0.0, 46.0], ["Si", 1.117, 0.647, 48.268], ["Si", 5.65, 3.273, 48.268], ["Mo", 3.383, 1.96, 48.263], ["Si", 4.503, 2.609, 50.533], ["Si", 2.264, 1.311, 50.533], ["Mo", 0.0, 0.0, 50.523], ["Si", 1.112, 0.644, 52.815], ["Si", 5.654, 3.276, 52.815], ["Mo", 3.383, 1.96, 52.771], ["Si", 4.484, 2.598, 55.049], ["Si", 2.283, 1.322, 55.049], ["Mo", 0.0, 0.0, 54.966]]}, "run_times": ["r²SCAN relaxation of a bulk crystal, in VASP, 2 runs (3 atoms): 66 to 120 s each on 16 vCPUs (AMD EPYC).", "r²SCAN bands of a bulk crystal, in VASP (3 atoms): 1,870 s on 32 vCPUs (AMD EPYC).", "PBEsol relaxation of a bulk crystal, in VASP, 2 runs (3 atoms): 22 to 82 s each on 16 vCPUs (AMD EPYC).", "PBEsol bands of a bulk crystal, in VASP (3 atoms): 636 s on 32 vCPUs (AMD EPYC).", "RPBE relaxation of a bulk crystal, in VASP, 2 runs (3 atoms): 21 to 88 s each on 16 vCPUs (AMD EPYC).", "RPBE bands of a bulk crystal, in VASP (3 atoms): 575 s on 32 vCPUs (AMD EPYC).", "PBEsol relaxation of a film, in VASP, 2 runs (66 atoms): 5,134 to 15,315 s each on 32 vCPUs (AMD EPYC).", "r²SCAN relaxation of a film, in VASP (66 atoms): 20,533 s on 32 vCPUs (Intel Xeon).", "r²SCAN single point of a film, in VASP, 2 runs (66 atoms): 47,123 to 52,087 s each on 32 vCPUs (AMD EPYC, Intel Xeon).", "single point or bands in VASP, with no result as it passed its time limit: 60,004 s on 32 vCPUs (AMD EPYC).", "r²SCAN bands of a film, in VASP (66 atoms): 57,490 s on 32 vCPUs (Intel Xeon).", "r²SCAN single point of a bulk crystal, in VASP (3 atoms): 159 s on 16 vCPUs (Intel Xeon).", "PBEsol bands of a film, in VASP (66 atoms): 36,918 s on 32 vCPUs (Intel Xeon).", "PBEsol single point of a bulk crystal, in VASP (3 atoms): 127 s on 16 vCPUs (AMD EPYC).", "RPBE bands of a film, in VASP (66 atoms): 38,336 s on 32 vCPUs (AMD EPYC).", "RPBE single point of a bulk crystal, in VASP (3 atoms): 90 s on 16 vCPUs (Intel Xeon)."]}